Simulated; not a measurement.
{"formula": "Sc2FeRu2Rh3B2", "space_group": "Pbam", "property": "electric field gradients and quadrupole couplings", "method": {"name": "r²SCAN", "program": "dft", "known_error": "In our tests on 74 crystals, none a known magnet or with a U, 83 quadrupole couplings lay typically 10% from the measured ones, but small ones can be far off, and in four salts with nearly degenerate d orbitals Fe's Mössbauer splittings were mostly 1.6 to 3 times too large."}, "notes": ["The gradients are for atoms at rest. Vzz is the tensor's principal value of largest size. A coupling is the size of eQVzz/h, for the isotope's tabulated quadrupole moment Q (Stone, IAEA, INDC(NDS)-0833, 2021). A site's number counts its element's sites in the structure's order.", "The gradients are those of the magnetic state, whose order, uneven filling of the orbitals or slight distortion can give a site a gradient or an asymmetry that the structure's symmetry forbids. Where it makes a site's atoms differ, the largest is given. An NQR line leaves out the hyperfine field of that order, which would split it.", "The remaining notes are on the crystal's structure and ground state.", "r²SCAN puts the magnetic metals Cr, Fe and Co too low in energy beside many of their compounds, so one that has been made can seem unstable, most of all where that element is among its competing phases.", "r²SCAN can give a metal moments that are too large, or that the real one lacks, and can choose the wrong order."], "caution": "Some of these results are doubtful; see the notes after them.", "structure": {"cell": {"a": 9.233, "b": 9.325, "c": 3.024}, "sites": [["Sc", "4g", 0.1756, 0.3236, 0], ["Fe", "2a", 0, 0, 0], ["Ru", "4h", 0.0699, 0.7853, 0.5], ["Rh", "2d", 0, 0.5, 0.5], ["Rh", "4h", 0.2165, 0.0706, 0.5], ["B", "4g", 0.121, 0.631, 0]], "relaxed_in": "r²SCAN", "starting_structure": "a calculated one from the Materials Project"}, "values": {"sites": {"Sc": {"Vzz_1e21_V_per_m2": -2.4, "asymmetry": 0.98, "isotope": "45Sc", "quadrupole_coupling_size_MHz": 12.8, "highest_NQR_line_MHz": 2.46}, "Fe": {"Vzz_1e21_V_per_m2": 1.59, "asymmetry": 0.33}, "Ru": {"Vzz_1e21_V_per_m2": -4.46, "asymmetry": 0.82, "isotope": "101Ru", "quadrupole_coupling_size_MHz": 49.7, "highest_NQR_line_MHz": 13.5}, "Rh1": {"Vzz_1e21_V_per_m2": -9.86, "asymmetry": 0.24}, "Rh2": {"Vzz_1e21_V_per_m2": -4.0, "asymmetry": 0.83}, "B": {"Vzz_1e21_V_per_m2": 0.38, "asymmetry": 0.16, "Vzz_axis": "at 85° to its shortest bond (to Ru)", "isotope": "11B", "quadrupole_coupling_size_MHz": 0.371, "highest_NQR_line_MHz": 0.186}}}, "ground_state": {"method": "r²SCAN", "program": "dft", "energy_above_hull_meV_per_atom": 21, "magnetic_order": "antiferromagnetic"}, "notes_on_the_results": {"notes": ["By Löwdin's projections, B's p orbital along the axis of Vzz holds 0.87 electrons, and the two across it 0.88 each on average. These counts move charge from anions to cations, so they compare only between sites with like neighbours, and to about 0.03 electron. In our tests an imbalance of under 0.2 electron followed the gradient poorly.", "At Sc, Fe, Ru, Rh1 and Rh2, a coarser mesh of k-points may change the gradient by up to a quarter, or by 0.04 × 10²¹ V/m² where it is small.", "Where the asymmetry is near 1, Vzz's sign and axis say little."]}, "run_times": {"this_property": ["r²SCAN single point with electric field gradients, 2 runs (20 atoms, spin-polarised): 1.8 min (352 k-points) and 2.0 min (700 k-points) on 16 vCPUs.", "r²SCAN single point (20 atoms, 352 k-points, spin-polarised): 68 s on 16 vCPUs (AMD EPYC).", "Together these used 80 vCPU-minutes."]}}